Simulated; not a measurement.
{"formula": "Sc3Ti4", "space_group": "P6_3/m", "property": "altermagnetism and spin splitting", "method": {"name": "r²SCAN", "program": "dft", "known_error": "Its classing of a given order agreed with a second analysis for all 137 antiferromagnets in our tests, so it is as sure as the calculated order and structure."}, "caution": "The crystal's structure or ground state is in some doubt; see the notes after the results.", "values": {"is_altermagnet": false, "largest_spin_moment_within_a_sphere_μB": 0.71}, "structure": {"cell": {"a": 8.257, "c": 4.803}, "sites": [["Sc", "6h", 0.0593, 0.2565, 0.25], ["Ti", "2c", "1/3", "2/3", 0.25], ["Ti", "6h", 0.498, 0.3923, 0.25]], "relaxed_in": "r²SCAN", "starting_structure": "a calculated one from the Open Quantum Materials Database"}, "ground_state": {"method": "r²SCAN", "program": "dft", "energy_above_hull_meV_per_atom": 83, "magnetic_order": "antiferromagnetic"}, "notes_on_the_results": {"notes": ["In the calculated order, spins are opposed in 2/3 of the Ti2–Ti2 pairs at 2.93 Å and in 1/3 of the Ti1–Ti2 pairs at 2.94 Å. An element's sites are numbered as they come in the structure. The real crystal's pattern can be another.", "It isn't an altermagnet, since a translation takes one spin's atoms to the other's, which makes the two spins' bands the same at every k-point. None of the orders that were searched is one.", "The remaining notes are on the crystal's structure and ground state.", "DFT often gives a metal weak moments that the real one lacks, so this one's may not be real.", "In its magnetic order, a distortion strains the crystal by up to 0.4% and shifts atoms by up to 0.02 Å, which is averaged out in the structure that is given."]}}